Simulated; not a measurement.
{"formula": "Sb2Te", "space_group": "P-3m1", "property": "optical response and colour of a metal", "method": {"name": "r²SCAN+rVV10", "program": "dft", "known_error": "In our tests on 21 metals, its reflectance near 633 nm missed the measured one by 4 percentage points in the median, but by 19 to 28 in copper, TiN and AuAl₂, and in an earlier test by 38 in VN."}, "notes": ["The spectrum is that of independent particles, without local fields or spin–orbit coupling. The free electrons' damping isn't calculated, but taken as 0.1 eV. The transitions between bands are smeared by 0.1 eV, and their lifetimes, which would smooth peaks and dips, are left out.", "A reflectance is a flat surface's at normal incidence, and the colour is that of its mirror reflection in daylight. They and ε are means over polarisations. The film is free-standing and has that mean ε, and the sunlight is AM1.5G. The sphere is far smaller than the wavelength, and a value for a range is a mean over photon energy.", "Local fields would change ε most for light polarised perpendicular to its layers."], "caution": "Some of these results are doubtful; see the notes after them.", "values": {"unscreened_plasma_energy_of_free_electrons_eV": null, "polarisation_of_plasmon_and_onset": "none, as they are those of the mean ε", "lowest_plasmon_eV": null, "interband_onset_eV": null, "reflectance_percent": {"450 nm": 77, "550 nm": 72, "633 nm": 72, "650 nm": 71}, "permittivity_at_633_nm": {"ε1": -12, "ε2": 54}, "interband_ε2": {"0.5 eV": 46, "0.75 eV": 43, "1 eV": 48, "1.25 eV": 54, "1.5 eV": 60, "2 eV": 51, "3 eV": 12, "5 eV": 3.5}, "plasmonic_quality_−ε1/ε2_at_633_nm": 0.22, "colour_CIELAB": {"L*": 88, "a*": 1, "b*": -3, "C*": 3}, "sunlight_absorbed_by_an_opaque_piece_percent": 31, "daylight_through_a_10_nm_film_percent": 9, "width_of_hyperbolic_range_eV": 0.0, "absorption_of_a_small_sphere_in_water_um2_per_um3": {"400 to 700 nm": 7.2, "700 to 1350 nm": 1.9}, "mean_interband_ε2_from_800_to_2500_nm": 49}, "structure": {"cell": {"a": 4.31, "c": 17.788}, "sites": [["Sb", "2c", 0, 0, 0.3489], ["Sb", "2d", "1/3", "2/3", 0.11], ["Sb", "2d", "1/3", "2/3", 0.4344], ["Te", "1a", 0, 0, 0], ["Te", "2d", "1/3", "2/3", 0.7948]], "relaxed_in": "r²SCAN+rVV10", "starting_structure": "a calculated one from the Materials Project"}, "ground_state": {"method": "r²SCAN+rVV10", "program": "dft", "energy_above_hull_meV_per_atom": 5, "magnetic_order": "none"}, "notes_on_the_results": {"notes": ["In this method it is a semimetal, whose few free carriers depend on how the Fermi level is smeared. Their plasma energy comes out about 1.1 eV (1.2 across c and 0.6 along c), which is too rough to count as a value, and the plasmon gets none either.", "Up to 8 eV, the mean ε₂ of the transitions between bands has local peaks of 63 at 1.6 eV and 5.1 at 7.2 eV. It is already over 1 at 0.3 eV, the lowest energy that is looked at, so no onset is given.", "The absorption of a small sphere of it in water has no strong, clear peak between 0.5 and 5 eV, but rises to 144 μm² per μm³ by 5 eV. The sphere's plasmon needs ε₁ near −3.5 and a small ε₂.", "From 1.59 eV to 1.90 eV, ε₁ is negative for one polarisation and positive for another, and that is the widest of several such stretches. But to count as hyperbolic it has to be larger in size than ε₂ in both, and no such range is 0.05 eV wide. Within that stretch it comes nearest at 1.79 eV, where ε is −8.9 + 50i across c and 14 + 73i along c.", "The remaining notes are on the crystal's structure and ground state.", "The ground state's bands, in r²SCAN+rVV10, touch or overlap only slightly, and that functional can close a real gap."]}, "run_times": {"this_property": ["r²SCAN+rVV10 single point with independent-particle optics (9 atoms, 144 k-points, 77 empty bands): 31 min on 4 vCPUs (Intel Xeon)."]}}